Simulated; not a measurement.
{"formula": "CdPdF6", "space_group": "R-3", "property": "lattice thermal conductivity", "of": {"temperature_K": 600}, "method": {"name": "the phonons' Boltzmann equation with three-phonon, four-phonon and isotope scattering, and wave-like tunnelling between branches, on forces from r²SCAN", "program": "The DFT code, phono3py 4.13 and FourPhonon 1.3, with our own scripts for the force constants", "known_error": "In our tests near 300 K, some in PBEsol, crystals that were too anharmonic for this method or had imaginary modes came out at 0.3 to 4 times the measured value."}, "notes": ["The crystal is taken as perfectly ordered, and any mixing of its elements on one kind of site, as in a solid solution, would usually lower the conductivity, and greatly if their masses differ widely.", "Wavevectors q are in the reciprocal axes of the conventional cell.", "The remaining notes are on the crystal's structure and ground state.", "In our tests on compounds of Rh, Ir, Pd, Pt or Au with oxygen or a halogen, the gap in r²SCAN was typically 30 to 50% narrower than HSE06's, which may itself be too wide."], "caution": "Some of these results are doubtful; see the notes after them.", "structure": {"cell": {"a": 5.085, "c": 14.476}, "sites": [["Cd", "3a", 0, 0, 0], ["Pd", "3b", 0, 0, 0.5], ["F", "18f", 0.0217, 0.3673, 0.0892]], "relaxed_in": "r²SCAN", "starting_structure": "a calculated one from the Materials Project"}, "values": {"conductivity_W_per_m_K": null}, "ground_state": {"method": "r²SCAN", "program": "dft", "energy_above_hull_meV_per_atom": 0, "magnetic_order": "none"}, "notes_on_the_results": {"notes": ["The conductivity isn't settled, since at 600 K the calculated widths of its phonons are on average 9.3% of their frequencies, and we trust this perturbation theory only up to 8%. The fitted force constants give no imaginary phonon.", "The solution itself came to 1.49 W/(m K), as a mean over directions. That and the figures below may be far off, and count as no values. In our tests, crystals that were too anharmonic mostly came out at 0.4 to 0.9 times their measured conductivities, but CuI at 4 times. The force constants were fitted to the forces in 170 randomly displaced supercells, with Born charges found by perturbation theory with r²SCAN.", "By direction, the solution came to 1.34 W/(m K) in the plane of a and b, and 1.77 along c.", "The heat capacity is 2.91 MJ/(m³ K). In displacements as large as classical thermal motion's, the cubic forces are 25% of the harmonic ones. The strongest bonds set that figure, which says little of a loosely held atom. Over all the modes, most of which carry little heat, the phonons' widths are on average 9.3% of their frequencies. Four-phonon collisions make 30% of the scattering of those that carry the heat.", "Half of the heat is carried by phonons below 36 cm⁻¹, and nine tenths below 117, in a spectrum that reaches 651 and whose widest gap runs from 338 to 545. Half is carried by free paths of over 8.6 nm, in modes that hold 0.80% of the heat capacity. Half is carried by phonons that are faster than 2.7 km/s, and half by those that live longer than 3.4 ps. These medians follow whichever modes still carry the heat, so more scattering can raise them.", "By frequency, in steps of 25 cm⁻¹ from zero, the shares of the heat are 30, 41, 14, 2, 4, 3, 0, 1, 0 and 1%, with 5% above 250. By branch, counted from the lowest at each wavevector, the first 6 carry 33, 33, 18, 2, 2 and 3%, and the other 18 together 8%.", "These are the 8 modes with the largest shares of the heat on this mesh of 1,089 wavevectors, each with its number of equivalent wavevectors, its frequency, speed and lifetime, and their joint share: branch 2 at q = (1/11, 0, 0), ×6, 17 cm⁻¹, 3.9 km/s, 14 ps, 7.0%; branch 3 at q = (1/11, 0, 0), ×6, 23 cm⁻¹, 4.0 km/s, 11 ps, 5.5%; branch 1 at q = (1/11, 0, 0), ×6, 10 cm⁻¹, 3.1 km/s, 17 ps, 5.0%; branch 2 at q = (0, 1/11, 1/3), ×6, 19 cm⁻¹, 2.8 km/s, 12 ps, 2.9%; branch 3 at q = (0, 0, 1/3), ×2, 28 cm⁻¹, 3.5 km/s, 13 ps, 2.1%; branch 2 at q = (1/11, 0, 1/3), ×6, 28 cm⁻¹, 3.4 km/s, 5.2 ps, 1.8%; branch 1 at q = (1/11, 1/11, 1/3), ×6, 25 cm⁻¹, 2.9 km/s, 8.6 ps, 1.8%; branch 1 at q = (2/11, 0, 0), ×6, 21 cm⁻¹, 3.0 km/s, 8.2 ps, 1.7%. The modes nearest Γ also stand for the longer waves that the mesh misses, so their shares, and those of the lowest frequencies, depend on the mesh. The four-phonon rates are sampled at random, so the lifetime and share of a mode that is scattered mostly that way can be far off.", "It would be 34% higher without four-phonon scattering, the same with one isotope of each element, and 1% higher by relaxation times. Tunnelling between modes gives 27% of it, or 0.40 W/(m K), which is left out of the shares of the heat above. Our own correction for the longest sound waves, which phono3py's mesh samples poorly, gives 10% of the conductivity. In grains of 100 nm, whose walls scatter every phonon, it is 1.33 W/(m K), or 89% as much. That includes 0.40 W/(m K) of tunnelling, which was calculated again with the walls' scattering added to the modes' widths. Of the heat in those grains, tunnelling aside, half is carried below 39 cm⁻¹ and nine tenths below 130, and the lowest three branches carry 82%. With tunnelling, the conductivity within such a grain is 1.20 W/(m K) along a, 1.20 along b and 1.57 along c. Tunnelling isn't calculated again for the mean values without four-phonon scattering and with one isotope of each element, but is held at 0.40 W/(m K).", "By the fitted force constants, the lowest optical mode at Γ is 122 cm⁻¹, with 100% of its kinetic energy on F; and the lowest mode of the waves that double the cell, at q = (0, 1/2, 1), is 42 cm⁻¹, moving the atoms mostly perpendicular to c, with 39% of its kinetic energy on Cd, 31% on Pd and 30% on F. A mode can be low because its atoms are heavy, so these shares needn't show which atom is held most loosely.", "At 600 K its phonons are strongly damped. Heat then also shifts their frequencies, which is left out, and can change the value by a third or more.", "A separate calculation of its harmonic spectrum, by frozen waves, found no imaginary mode at its own wavevectors."]}, "run_times": {"this_property": ["Drawing of randomly displaced supercells: 2 s on 4 vCPUs (AMD EPYC).", "r²SCAN single point, 174 runs: from 8 s (24 atoms, 12 k-points) to 31 s (40 atoms, 12 k-points) on 4 vCPUs (AMD EPYC), summing to 51 min.", "r²SCAN DFPT permittivity and Born charges with their ground state (8 atoms, 162 k-points, further k-points of its own for the field's response): 9 s on 16 vCPUs (AMD EPYC).", "phono3py and FourPhonon, phonon Boltzmann transport with three-phonon scattering and randomly sampled four-phonon processes, after a fit of force constants to given forces (8 atoms, 1,089 three-phonon q-points): 3.2 min on 16 vCPUs (AMD EPYC).", "Together these used 4.3 vCPU-hours."]}}